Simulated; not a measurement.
{"formula": "Ru6CuP4", "space_group": "P-6m2", "property": "relaxed structure and formation energy", "method": {"name": "r²SCAN", "program": "dft", "known_error": "On compounds other than oxides and halides in our tests, it missed measured formation enthalpies by 0.06 eV per atom and volumes by 1.6% on average. Its competing phases and elements may have used any of our builds. Put on one zero, their energies agreed within 0.13 meV per atom in nine of ten, but about one magnetic run in fifty ended in another state."}, "notes": ["A learned potential took the relaxation's first steps, and DFT finished it. No distortion of lower symmetry was looked for, except any that an order of spins or orbitals brings, so the crystal may be unstable against one.", "The hull is built from a list of measured and predicted phases of these elements, in the same method. Most of those were relaxed by a learned potential and then loosely by DFT, which in a few left the potential's cell as it was.", "In our tests the cohesive energies of 22 transition metals missed by 0.4 eV per atom on average, and a compound carries its elements' errors in proportion.", "The states at the Fermi level are averaged over about 0.1 eV.", "A label such as Ru1 counts that element's sites, in the structure's order.", "The formation energy is relative to hcp Ru, fcc Cu and black P (measured enthalpies usually start from red P or else from white P, which lies higher).", "Our list of phases has no other structure of this formula, so none was compared."], "structure": {"cell": {"a": 7.024, "c": 3.43}, "sites": [["Ru", "3j", 0.5389, 0.4611, 0], ["Ru", "3k", 0.1921, 0.8079, 0.5], ["Cu", "1a", 0, 0, 0], ["P", "1c", "1/3", "2/3", 0], ["P", "3k", 0.8176, 0.1824, 0.5]], "relaxed_in": "r²SCAN", "before_relaxation": {"source": "a calculated one from the Alexandria database", "space_group": "P-6m2", "cell": {"a": 7.087, "c": 3.447}, "sites": [["Ru", "3j", 0.5386, 0.4614, 0], ["Ru", "3k", 0.1913, 0.8087, 0.5], ["Cu", "1a", 0, 0, 0], ["P", "1c", "1/3", "2/3", 0], ["P", "3k", 0.8164, 0.1836, 0.5]]}}, "values": {"formation_energy_eV_per_atom": -0.426, "energy_above_hull_meV_per_atom": 80, "cohesive_energy_eV_per_atom": 5.45, "band_gap_eV": 0.0, "states_at_fermi_level_per_eV_per_atom": 0.37, "unenhanced_sommerfeld_coefficient_mJ_per_K2_per_mol_of_atoms": 0.88, "density_g_per_cm3": 9.0, "volume_Å3_per_atom": 13.32, "magnetic_order": "none", "dimensions_of_bonding": 3, "is_polar": false, "nearest_neighbours_Å": {"Ru–P": 2.28, "Cu–P": 2.8}, "neighbours": {"Ru1": "5 P (4 at 2.42 and 1 at 2.50 Å) and 6 Ru (2 at 2.69 and 4 at 2.80 Å)", "Ru2": "4 P (2 at 2.28 and 2 at 2.43 Å), 6 Ru (4 at 2.80 and 2 at 2.98 Å) and 2 Cu at 2.90 Å [RuP₄ tetrahedron, angles 90 to 115°]", "Cu": "6 P at 2.80 Å and 6 Ru at 2.90 Å [CuP₆ trigonal prism]", "P1": "9 Ru (6 at 2.43 and 3 at 2.50 Å)", "P2": "6 Ru (2 at 2.28 and 4 at 2.42 Å) and 2 Cu at 2.80 Å"}, "shortest_distances_of_other_pairs_Å": {"Cu–Cu": 3.43}, "lowest_mixture_of_other_formulas": [{"formula": "Ru3P2", "space_group": "P-3m1", "share_of_atoms": 0.909, "formation_energy_eV_per_atom": -0.557, "structure_is_from": "Alexandria"}, {"formula": "Cu", "share_of_atoms": 0.091}], "energy_above_that_mixture_meV_per_atom": 80}, "notes_on_the_results": {"notes": ["Through its 5 P, Ru1 shares edges with 8 Ru and 2 Cu, and corners with 12 Ru (Ru–P–Ru 120 to 135°) and 4 Cu. Through its 4 P, Ru2 shares edges with 6 Ru and 2 Cu, and corners with 14 Ru (Ru–P–Ru 90 to 139°). Through its 6 P, Cu shares faces with 2 Cu, edges with 12 Ru, and corners with 12 Ru.", "No lower state came from starting with parallel spins."]}, "run_times": {"relaxation_and_ground_state": ["The learned potential PET-MAD, first guess at the structure, which DFT may not use (11 atoms): 9 s on 4 vCPUs (AMD EPYC).", "r²SCAN single point, 5 runs (11 atoms): from 10 s (112 k-points, spin-polarised) to 21 s (686 k-points) on 4 vCPUs (AMD EPYC), summing to 78 s.", "r²SCAN relaxation (11 atoms, 297 k-points, 5 steps): 21 s on 4 vCPUs (AMD EPYC).", "r²SCAN single point with band energies (11 atoms, 432 k-points, bands at 158 k-points): 14 s on 16 vCPUs (AMD EPYC).", "Together these used 11 vCPU-minutes."]}}